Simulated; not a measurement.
{"formula": "Ti3Al2Sn", "space_group": "Cmmm", "property": "electric field gradients and quadrupole couplings", "method": {"name": "r²SCAN", "program": "dft", "known_error": "In our tests on 74 crystals, none a known magnet or with a U, 83 quadrupole couplings lay typically 10% from the measured ones, but small ones can be far off, and in four salts with nearly degenerate d orbitals Fe's Mössbauer splittings were mostly 1.6 to 3 times too large."}, "notes": ["The gradients are for atoms at rest. Vzz is the tensor's principal value of largest size. A coupling is the size of eQVzz/h, for the isotope's tabulated quadrupole moment Q (Stone, IAEA, INDC(NDS)-0833, 2021). A site's number counts its element's sites in the structure's order.", "Spin–orbit coupling is left out, which can move the gradients at and beside Sn. In our tests it moved some heavy elements' by next to nothing, and Bi's in Bi₂Se₃ by over half.", "The gradients are those of the magnetic state, whose order, uneven filling of the orbitals or slight distortion can give a site a gradient or an asymmetry that the structure's symmetry forbids. Where it makes a site's atoms differ, the largest is given. An NQR line leaves out the hyperfine field of that order, which would split it."], "caution": "Some of these results are doubtful; see the notes after them.", "values": {"sites": {"Ti1": {"Vzz_1e21_V_per_m2": 3.26, "asymmetry": 0.63, "isotope": "49Ti", "quadrupole_coupling_size_MHz": 19.4, "highest_NQR_line_MHz": 3.99}, "Ti2": {"Vzz_1e21_V_per_m2": 2.95, "asymmetry": 0.39, "isotope": "49Ti", "quadrupole_coupling_size_MHz": 17.6, "highest_NQR_line_MHz": 3.72}, "Al": {"Vzz_1e21_V_per_m2": -2.67, "asymmetry": 0.03, "Vzz_axis": "along c", "isotope": "27Al", "quadrupole_coupling_size_MHz": 9.47, "highest_NQR_line_MHz": 2.84}, "Sn": {"Vzz_1e21_V_per_m2": -14.0, "asymmetry": 0.24}}}, "structure": {"cell": {"a": 4.052, "b": 12.19, "c": 4.137}, "sites": [["Ti", "2a", 0, 0, 0], ["Ti", "4i", 0, 0.3304, 0], ["Al", "4j", 0, 0.1732, 0.5], ["Sn", "2c", 0.5, 0, 0.5]], "relaxed_in": "r²SCAN", "starting_structure": "a calculated one from the Alexandria database"}, "ground_state": {"method": "r²SCAN", "program": "dft", "energy_above_hull_meV_per_atom": 38, "magnetic_order": "antiferromagnetic", "kind_of_order_is_decided_in_this_method": false}, "notes_on_the_results": {"notes": ["By Löwdin's projections, Al's p orbital along the axis of Vzz holds 1.01 electrons, and the two across it 0.76 each on average. These counts move charge from anions to cations, so they compare only between sites with like neighbours, and to about 0.03 electron. In our tests such counts followed large changes of a gradient, but not always those of about 10%.", "At Ti1, Ti2 and Sn, a coarser mesh of k-points may change the gradient by up to a quarter, or by 0.04 × 10²¹ V/m² where it is small.", "The remaining notes are on the crystal's structure and ground state.", "The magnetic order is undecided, since the lowest states are too close to rank with confidence. Only some starts reach its moments, and DFT often gives such a metal moments that the real one lacks, so this one's may not be real."]}, "run_times": {"this_property": ["r²SCAN single point with electric field gradients, 2 runs (12 atoms, spin-polarised): 30 s (432 k-points) and 33 s (1,080 k-points) on 16 vCPUs (AMD EPYC).", "r²SCAN single point (12 atoms, 432 k-points, spin-polarised): 27 s on 16 vCPUs (AMD EPYC).", "Together these used 24 vCPU-minutes."]}}